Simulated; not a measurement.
{"material": "amorphous La₀.₆B₀.₄O₁.₅ on GaN", "family": "amorphous insulators on GaN and silicon carbide", "design": {"channel": "GaN", "host": "La", "guest": "B", "share": 0.4, "nitrogen": 0}, "what": "one cell of amorphous La₀.₆B₀.₄O₁.₅", "formula": "La24B16O60", "method": "Quenched from the melt with the learned potential PET-MAD, which also gave the vibrations, and relaxed with its cell in r²SCAN (our DFT code). The gap with vibrations is from one snapshot, so its difference from the gap at rest is noisy. A gap is at Γ. It passes over one filled level for every 20 anions, and up to as many empty ones that are spread over fewer than ten atoms. The optical permittivity is from r²SCAN in VASP.", "check_against_measurements": {"summary": "Barriers for holes were compared with 18 photoemission values from three groups, mostly of simple oxides on GaN. A change of insulator within one group's values was 0.63 eV off, against 1.03 eV for predicting no change, but among the metal oxides alone it was hardly better than predicting no change. Barriers for electrons failed the same check (1.6 eV off, no better than no change), and oxynitrides, the interface's own dipole and the other properties are unchecked.", "properties": {"barrier for holes": {"bar": "missed, with an error in a change of 0.63 eV, where 0.5 was allowed and predicting no change gives 1.03", "least_change_taken_as_resolved": "0.65 eV"}}, "failed": {"barrier for electrons": "an error in a change of 1.63 eV, against a bar of 0.50 and 1.60 for predicting no change"}}, "known_limit": "Against 12 measured cases on GaN and SiC, ten of this method's conduction edges were within about 0.8 eV, as often high as low. MgO's was about 3 eV too low, and that of an oxide of Al and Ti 1.5 eV too high. So a change in the barrier for electrons between insulators was no better than predicting none.", "caveats": ["By our own rule, a cell is partly crystallised if its cations' strongest Bragg peak is over half a perfect crystal's. Glassy ones have 0.15 to 0.4 of it, and some lie between.", "The hybrid's gaps of these glasses can miss those of real films by about 2 eV either way. Silica's is 9.9 eV against a measured 8.9 (Afanas'ev and Stesmans, 2000), and MgO's barriers on GaN are 2.3 eV for holes and 0.1 for electrons, against a measured 1.2 and 2.8 (Supardan and colleagues, 2019)."], "quench_ps": 13.8, "partly_crystallised": false, "density_g_cm3": 4.993, "optical_permittivity_zz": 3.473, "gap_ev": {"r2scan": 4.433, "hse06": 5.555, "dielectric_dependent_pbe0": 6.649, "dielectric_dependent_pbe0_with_vibrations": 6.401}, "cations": {"B": {"anions_around": 3.062, "median_bond_angstrom": 1.376}, "La": {"anions_around": 7.042, "median_bond_angstrom": 2.485}}, "largest_force_left_ev_angstrom": 0.057, "structure_from_learned_potential": {"lattice_angstrom": [[11.427, 0.0, 0.0], [0.0, 11.427, 0.0], [0.0, 0.0, 11.427]], "sites_fractional": [["O", 0.2321, 0.1833, 0.4551], ["La", 0.5976, 0.7698, 0.0437], ["O", 0.7905, 0.4637, 0.9682], ["O", 0.1007, 0.3987, 0.4977], ["La", 0.3094, 0.8957, 0.948], ["La", 0.9484, 0.7868, 0.0276], ["O", 0.3218, 0.0457, 0.7727], ["La", 0.5394, 0.5592, 0.3596], ["O", 0.0195, 0.5925, 0.0471], ["O", 0.4012, 0.1793, 0.3295], ["B", 0.1944, 0.3645, 0.919], ["O", 0.8414, 0.1563, 0.0014], ["La", 0.4168, 0.2309, 0.7768], ["O", 0.2198, 0.2937, 0.6349], ["O", 0.7335, 0.5862, 0.3429], ["B", 0.4089, 0.7337, 0.222], ["B", 0.8372, 0.9024, 0.8014], ["La", 0.5722, 0.2504, 0.4538], ["O", 0.4033, 0.8371, 0.1582], ["B", 0.7054, 0.0848, 0.6316], ["O", 0.5723, 0.3695, 0.2959], ["O", 0.9478, 0.809, 0.243], ["La", 0.0529, 0.1076, 0.9157], ["B", 0.2835, 0.2339, 0.5509], ["O", 0.7743, 0.8799, 0.8991], ["O", 0.6227, 0.0545, 0.7137], ["O", 0.2699, 0.4212, 0.1727], ["O", 0.9561, 0.6982, 0.837], ["O", 0.4003, 0.2226, 0.57], ["La", 0.6709, 0.425, 0.7819], ["La", 0.8934, 0.5407, 0.2146], ["O", 0.3545, 0.7119, 0.3272], ["B", 0.1383, 0.3864, 0.6097], ["O", 0.6737, 0.9407, 0.1266], ["O", 0.8314, 0.8101, 0.7118], ["O", 0.936, 0.1998, 0.5835], ["O", 0.8434, 0.3575, 0.2805], ["O", 0.6443, 0.6009, 0.908], ["O", 0.5904, 0.2643, 0.8679], ["La", 0.8035, 0.9626, 0.3153], ["La", 0.8092, 0.66, 0.5049], ["B", 0.887, 0.0989, 0.0962], ["B", 0.9931, 0.7714, 0.3602], ["O", 0.996, 0.0475, 0.3801], ["O", 0.8256, 0.5988, 0.7112], ["O", 0.5211, 0.9041, 0.9067], ["La", 0.9818, 0.4841, 0.8547], ["O", 0.6274, 0.8387, 0.3429], ["La", 0.2199, 0.613, 0.0743], ["La", 0.9954, 0.2552, 0.3721], ["O", 0.1168, 0.464, 0.6951], ["O", 0.5005, 0.9088, 0.4925], ["O", 0.1962, 0.6837, 0.5811], ["O", 0.9793, 0.6417, 0.3777], ["O", 0.1472, 0.8142, 0.0712], ["O", 0.859, 0.3393, 0.7248], ["O", 0.2205, 0.0653, 0.0534], ["La", 0.3359, 0.2255, 0.1176], ["B", 0.7366, 0.5712, 0.9793], ["O", 0.756, 0.0112, 0.5548], ["O", 0.6561, 0.1261, 0.3234], ["O", 0.384, 0.7892, 0.6926], ["B", 0.87, 0.6998, 0.7569], ["O", 0.2889, 0.01, 0.3499], ["O", 0.1513, 0.2567, 0.2249], ["La", 0.9755, 0.9862, 0.5743], ["O", 0.0845, 0.4515, 0.2614], ["B", 0.5796, 0.8277, 0.4516], ["La", 0.7015, 0.2696, 0.1731], ["O", 0.9126, 0.8269, 0.451], ["La", 0.5089, 0.9992, 0.2528], ["O", 0.4545, 0.4485, 0.7196], ["O", 0.2944, 0.2984, 0.9251], ["O", 0.5225, 0.1403, 0.0942], ["La", 0.1257, 0.9545, 0.2249], ["O", 0.7731, 0.6509, 0.0641], ["O", 0.9008, 0.9995, 0.7818], ["B", 0.1676, 0.3767, 0.2186], ["O", 0.3922, 0.5166, 0.5296], ["La", 0.2932, 0.6049, 0.741], ["O", 0.7297, 0.2097, 0.6265], ["O", 0.318, 0.6955, 0.9239], ["O", 0.0865, 0.3106, 0.923], ["O", 0.1163, 0.8018, 0.3738], ["O", 0.186, 0.9893, 0.6194], ["La", 0.5633, 0.8518, 0.7041], ["B", 0.2195, 0.9957, 0.734], ["La", 0.1761, 0.5812, 0.4194], ["B", 0.4753, 0.4697, 0.6011], ["O", 0.6103, 0.7336, 0.5229], ["B", 0.8494, 0.2515, 0.6457], ["O", 0.4776, 0.6459, 0.1745], ["O", 0.1989, 0.4839, 0.9111], ["O", 0.9679, 0.0095, 0.0777], ["O", 0.1459, 0.9513, 0.82], ["La", 0.6524, 0.0651, 0.9419], ["B", 0.308, 0.1237, 0.3784], ["O", 0.8611, 0.1335, 0.206], ["La", 0.2925, 0.8473, 0.5103], ["O", 0.5876, 0.4442, 0.5599]]}, "structure_after_r2scan": {"lattice_angstrom": [[11.353, -0.015, -0.084], [-0.015, 11.401, 0.018], [-0.084, 0.018, 11.478]], "sites_fractional": [["O", 0.2316, 0.1893, 0.4479], ["La", 0.5879, 0.7654, 0.0383], ["O", 0.7899, 0.46, 0.9742], ["O", 0.0988, 0.3978, 0.5032], ["La", 0.3027, 0.9006, 0.9426], ["La", 0.9391, 0.785, 0.0319], ["O", 0.3321, 0.0435, 0.7666], ["La", 0.541, 0.5611, 0.3591], ["O", 0.017, 0.5924, 0.0527], ["O", 0.4009, 0.182, 0.3238], ["B", 0.1994, 0.3682, 0.9191], ["O", 0.8369, 0.1565, 0.0045], ["La", 0.4189, 0.2314, 0.7718], ["O", 0.2206, 0.2868, 0.6345], ["O", 0.7361, 0.5845, 0.3514], ["B", 0.4056, 0.7338, 0.2229], ["B", 0.8337, 0.899, 0.7991], ["La", 0.5735, 0.2511, 0.4503], ["O", 0.3953, 0.8367, 0.1585], ["B", 0.7081, 0.0878, 0.6305], ["O", 0.5733, 0.3715, 0.2939], ["O", 0.945, 0.8074, 0.2465], ["La", 0.0457, 0.112, 0.9156], ["B", 0.2839, 0.2332, 0.547], ["O", 0.7662, 0.8716, 0.8918], ["O", 0.6224, 0.0589, 0.7094], ["O", 0.2665, 0.4226, 0.1714], ["O", 0.9618, 0.6997, 0.8407], ["O", 0.4018, 0.2215, 0.5652], ["La", 0.6731, 0.4222, 0.7819], ["La", 0.8932, 0.5403, 0.2214], ["O", 0.3542, 0.7112, 0.3284], ["B", 0.138, 0.381, 0.6144], ["O", 0.6707, 0.9351, 0.1222], ["O", 0.8376, 0.8075, 0.7098], ["O", 0.9449, 0.1979, 0.5956], ["O", 0.8446, 0.355, 0.2829], ["O", 0.6404, 0.5937, 0.9104], ["O", 0.592, 0.2639, 0.8661], ["La", 0.8032, 0.9614, 0.3201], ["La", 0.8132, 0.6601, 0.5112], ["B", 0.8842, 0.0964, 0.0976], ["B", 0.9942, 0.7712, 0.3641], ["O", 0.995, 0.0479, 0.3866], ["O", 0.8291, 0.5961, 0.7172], ["O", 0.5157, 0.905, 0.9052], ["La", 0.9828, 0.4834, 0.8618], ["O", 0.6244, 0.8387, 0.3423], ["La", 0.2201, 0.6175, 0.0742], ["La", 0.999, 0.2533, 0.3751], ["O", 0.119, 0.4552, 0.7024], ["O", 0.5003, 0.9104, 0.4911], ["O", 0.1955, 0.6798, 0.5814], ["O", 0.9815, 0.6421, 0.3826], ["O", 0.1411, 0.8168, 0.0677], ["O", 0.8648, 0.335, 0.736], ["O", 0.2176, 0.0677, 0.0491], ["La", 0.3337, 0.2289, 0.1132], ["B", 0.7327, 0.5659, 0.9841], ["O", 0.7583, 0.013, 0.5552], ["O", 0.6559, 0.1247, 0.322], ["O", 0.3859, 0.7861, 0.6887], ["B", 0.8754, 0.6986, 0.7593], ["O", 0.287, 0.013, 0.3466], ["O", 0.1484, 0.256, 0.2213], ["La", 0.98, 0.9861, 0.5818], ["O", 0.0848, 0.45, 0.2668], ["B", 0.5796, 0.8291, 0.4516], ["La", 0.7021, 0.269, 0.1723], ["O", 0.9166, 0.8271, 0.4548], ["La", 0.5069, 0.9994, 0.248], ["O", 0.455, 0.4507, 0.7153], ["O", 0.3018, 0.3049, 0.9191], ["O", 0.5195, 0.1395, 0.0905], ["La", 0.1225, 0.9535, 0.2238], ["O", 0.7663, 0.6469, 0.0692], ["O", 0.8929, 0.0001, 0.7844], ["B", 0.1655, 0.376, 0.2183], ["O", 0.392, 0.514, 0.5229], ["La", 0.2954, 0.6049, 0.7414], ["O", 0.7355, 0.2123, 0.6267], ["O", 0.3187, 0.7008, 0.9245], ["O", 0.0926, 0.3113, 0.929], ["O", 0.1183, 0.8035, 0.3738], ["O", 0.1967, 0.9962, 0.6081], ["La", 0.5623, 0.858, 0.7017], ["B", 0.2255, 0.0057, 0.7233], ["La", 0.1801, 0.5755, 0.4216], ["B", 0.4758, 0.4694, 0.5972], ["O", 0.6127, 0.7363, 0.524], ["B", 0.8563, 0.25, 0.6535], ["O", 0.4715, 0.6453, 0.1736], ["O", 0.2006, 0.4882, 0.9138], ["O", 0.9624, 0.0058, 0.076], ["O", 0.1419, 0.9723, 0.8045], ["La", 0.6506, 0.063, 0.9411], ["B", 0.3071, 0.1275, 0.3731], ["O", 0.8622, 0.1303, 0.2073], ["La", 0.2935, 0.8462, 0.5064], ["O", 0.5888, 0.4438, 0.5584]]}, "run_times": ["r²SCAN and HSE06 on the channel's crystal in our DFT code (4 atoms): 11 s on 16 vCPUs (Intel Xeon).", "melt, quench and vibrations of the glass with PET-MAD, 6 runs (100 atoms): 2,052 to 2,520 s each on 4 vCPUs (AMD EPYC).", "r²SCAN relaxation of the glass in our DFT code, 6 runs (100 atoms): 241 to 827 s each on 16 vCPUs (AMD EPYC).", "levels of the glass in our DFT code, once with HSE06 and twice with dielectric-dependent PBE0, 6 runs (100 atoms): 228 to 467 s each on 16 vCPUs (AMD EPYC).", "melt and quench of the insulator on the channel with PET-MAD, 10 runs (282 atoms): 700 to 1,609 s each on 16 vCPUs (AMD EPYC, Intel Xeon).", "r²SCAN relaxation of the stack in our DFT code, 10 runs (372 atoms): 352 to 2,096 s each on 16 vCPUs (AMD EPYC, Intel Xeon)."]}